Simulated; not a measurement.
{"formula": "EuAl2", "space_group": "Fd-3m", "property": "Bader charges", "method": {"name": "r²SCAN, with Bader's analysis of the density", "program": "our DFT code", "known_error": "In our tests on over 100 crystals, our DFT code's and VASP's mean charges of an element differed by 0.01 e in the median, and by about 0.3 e at most, in perchlorates, where our DFT code's match a calculation with all the electrons."}, "notes": ["A Bader charge is not an oxidation state: in a salt it's usually smaller, and in an alloy it also counts how the atoms share the space.", "Our own script averages the atoms' charges, and gives any maximum of the density on a bond between two like atoms of a non-metal or metalloid to those atoms.", "Electrons between the atoms, as in an electride, count as an atom's unless the density has a maximum there.", "The remaining notes are on the crystal's structure and ground state.", "r²SCAN puts Eu's filled 4f levels too high, which narrows the gap of a compound of divalent Eu or closes it, and its volume can be 5% too small.", "r²SCAN can choose the wrong magnetic order in a metal."], "caution": "The crystal's structure or ground state is in some doubt; see the notes after the results.", "structure": {"origin_choice": 2, "cell": {"a": 8.042}, "sites": [["Eu", "8a", 0.125, 0.125, 0.125], ["Al", "16d", 0.5, 0.5, 0.5]], "relaxed_in": "r²SCAN", "starting_structure": "a calculated one from the Materials Project"}, "values": {"mean_charges_e": {"Eu": 1.07, "Al": -0.53}, "mean_basin_volumes_Å3": {"Eu": 20.6, "Al": 22.2}}, "ground_state": {"method": "r²SCAN", "program": "our DFT code", "energy_above_hull_meV_per_atom": 0, "magnetic_order": "antiferromagnetic"}, "notes_on_the_results": {"notes": ["The remaining notes are on the crystal's structure and ground state.", "Learned potentials relaxed some other structures of this formula and put them higher, and DFT didn't calculate them, so one may still be lower."]}, "run_times": {"this_property": ["Our DFT code, r²SCAN single point with Bader charges (12 atoms, 432 k-points, spin-polarised): 40 s on 16 vCPUs (AMD EPYC)."]}}